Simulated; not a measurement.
{"reaction": "Ru(guan)2 → Ru(guan) + guan", "what": "Loss of guan from bis(N,N'-diisopropyl-2-dimethylamidoguanidinato)ruthenium as a radical, in the gas", "ligands": {"guan": "N,N'-diisopropyl-2-dimethylamidoguanidinato"}, "about": "Each species is calculated as one uncharged molecule in vacuum, in its lowest form found, whatever its form in a real solid, liquid or vapour. Molecules are chosen to fill series, and some have never been made.", "series": ["Loss of guan from M(guan)2 as a radical, in the gas", "Loss of X from RuX2 as a radical, in the gas"], "method": {"program": "The DFT code, in Gaussian basis sets, with all electrons and scalar relativity (X2C).", "structures": "Shapes, conformers and spins were searched with the learned potential OrbMol-v2. The lowest few of each spin were then relaxed in PBE0-D3(BJ), which also gave the harmonic vibrations. That used x2c-TZVPPall on C and H, and the energies' basis on other atoms.", "energies": "Single points on those structures, each with a search for lower electronic states, in x2c-TZVPPall (quadruple zeta from K on) with added diffuse functions, and with no counterpoise correction. Open shells are unrestricted, and so is a singlet where that lowers it. Each species has the spin that is lowest in ωB97M-V, which is the main method. ωB97M(2) is a double hybrid. Its second-order term can fail badly for a partly filled d shell, above all in the first row.", "thermal_terms": "An ideal gas at 1 bar, of rigid rotors with PBE0-D3(BJ)'s unscaled harmonic vibrations. The entropy of modes under about 100 cm⁻¹ is damped by Grimme's formula. Only one conformer counts, so entropies and free energies of floppy molecules are rough. All the methods share these terms, and the spin–orbit shift.", "charges_and_bond_orders": "Intrinsic charges and spin populations come from the DFT code's own form of intrinsic atomic orbitals, and bond orders are Wiberg–Mayer indices in similar orbitals.", "spin_orbit_coupling": "Its shift is that of self-consistent two-component PBE0, in a triple-zeta basis with spin–orbit core potentials on heavy atoms. A light degenerate radical has its first-order lowering instead, and a free F, Cl or Br atom has its hydride's shift plus that lowering (an atom's from the DFT code's built-in PBE atom)."}, "check_against_measurements": "This reaction counts as unchecked, as the check had too few cases like it. On 30 measured transition metals' bond enthalpies (nearly all to F, Cl or methyl, and none of them to Zr or Hf), ωB97M-V is off by a mean of 18 kJ/mol (4.8%), and passes the marks that were set beforehand.", "check_of_the_search": "Of 139 random reactions that were searched again, with 2.5 times the effort and other random starts, 0 of 263 species and 2 of 32 saddles came out over 4 kJ/mol lower. The largest fall in a barrier was 41 kJ/mol (13%). The reaction enthalpies moved by a mean of 0.1 kJ/mol (0.04%). That leaves out 1 whose repeat hadn't ended.", "doubts": ["Some of these results are doubtful; see the notes after them."], "products_less_reactants": {"enthalpy_at_298_K_kJ_per_mol": {"ωB97M-V": 440.7, "PBE0-D3(BJ)": 440.1, "r²SCAN-D4": 433.4, "ωB97M(2)": 456.3}, "agreement": "The 4 values agree on its sign. They span 23 kJ/mol, or 5% of ωB97M-V's.", "its_parts_kJ_per_mol": {"ωB97M-V electronic energy": 454.1, "spin–orbit shift": -1.6, "PBE0-D3(BJ) zero-point energy": -12.7, "heating to 298 K": 0.9}, "PBE0-D3(BJ)_entropy_at_298_K_J_per_mol_K": 244, "ωB97M-V_Gibbs_energy_at_1_bar_kJ_per_mol": {"298 K": 368, "500 K": 319, "700 K": 270}, "D3(BJ)_dispersion's_part_of_PBE0's_value_kJ_per_mol": 40.2}, "the_broken_bond_in_PBE0-D3(BJ)": {"ligand": "guan", "binds": "by 2 of its 2 possible donor atoms", "distances_Å": {"Ru–N": [2.075, 2.075]}, "sum_of_those_bonds'_orders": 0.96, "ligand's_intrinsic_charge_e": -0.34, "ligand's_Bader_charge_e": -0.48, "electronic_energy_to_part_the_unrelaxed_fragments_kJ_per_mol": 530, "their_relaxation_afterwards_kJ_per_mol": {"the rest": -12, "the ligand": -65}}, "ceilings_on_the_rate": {"method": "A rough ceiling, as no path was searched: the equilibrium constant, times the rate at which the two products would rejoin if every collision of hard spheres 5 Å across did so, and at most kT/h. A barrier to rejoining, a change of spin or the need to line up makes the real rate lower, perhaps by powers of ten. It's the forward rate alone, in the high-pressure limit, so a small molecule at a reactor's pressure can be far slower, and a surface far faster. The rates aren't checked against measurements, and an error of 10 kJ/mol changes one 8-fold at 300 °C. The methods share their entropies, whose error can be tenfold too, and isn't in the spread.", "200 °C": {"log10_of_the_rate_per_s": {"ωB97M-V": -26.3, "PBE0-D3(BJ)": -26.2, "r²SCAN-D4": -25.5, "ωB97M(2)": -28.0}, "spread_across_methods_in_powers_of_ten": 2.5, "in_ωB97M-V": {"set_by": "the products' parting", "ΔH_kJ_per_mol": 439, "log10_of_the_prefactor_of_exp(−ΔH/RT)_per_s": 22.1}}, "300 °C": {"log10_of_the_rate_per_s": {"ωB97M-V": -17.9, "PBE0-D3(BJ)": -17.8, "r²SCAN-D4": -17.2, "ωB97M(2)": -19.3}, "spread_across_methods_in_powers_of_ten": 2.1, "in_ωB97M-V": {"set_by": "the products' parting", "ΔH_kJ_per_mol": 438, "log10_of_the_prefactor_of_exp(−ΔH/RT)_per_s": 22.0}}, "400 °C": {"log10_of_the_rate_per_s": {"ωB97M-V": -12.0, "PBE0-D3(BJ)": -11.9, "r²SCAN-D4": -11.4, "ωB97M(2)": -13.2}, "spread_across_methods_in_powers_of_ten": 1.8, "in_ωB97M-V": {"set_by": "the products' parting", "ΔH_kJ_per_mol": 436, "log10_of_the_prefactor_of_exp(−ΔH/RT)_per_s": 21.9}}}, "species": [{"species": "Ru(guan)2", "name": "bis(N,N'-diisopropyl-2-dimethylamidoguanidinato)ruthenium", "formula": "C18H40N6Ru", "spin": "triplet", "⟨S²⟩_in_ωB97M-V": 2.008, "spins_tried": ["singlet", "triplet", "quintet"], "electronic_energies_of_other_low_spins_over_this_one_kJ_per_mol": {"broken-symmetry singlet (a mixture of spins, with ⟨S²⟩ = 0.38 in ωB97M-V)": {"ωB97M-V": 55.7, "PBE0-D3(BJ)": 55.6, "r²SCAN-D4": 49.6, "ωB97M(2)": 48.1}}, "starts_relaxed": {"by the learned potential": 138, "by DFT, until clearly higher": 7}, "in_PBE0-D3(BJ)": {"bonds_to_the_centre": [{"ligand": "guan", "count": 2, "binds": "by 2 of its 2 possible donor atoms", "distances_Å": {"Ru–N": [2.075, 2.075]}, "sum_of_those_bonds'_orders": 0.96, "ligand's_intrinsic_charge_e": -0.34}], "angles_degrees": {"N–Ru–N": [64, 116, 176]}, "centre's_charge_e": {"intrinsic": 0.68, "Bader": 0.96}, "centre's_intrinsic_spin_population": 1.85, "dipole_moment_D": 0.0, "highest_filled_level_eV": -4.46, "orbital_gap_eV": 3.55, "zero_point_energy_kJ_per_mol": 1524.0, "entropy_at_298_K_J_per_mol_K": 820, "strongest_harmonic_infrared_bands_[cm⁻¹,km/mol]": [[1218, 306], [1533, 943], [1586, 856], [3006, 389], [3043, 367]], "atoms_Å": "Ru 0.000 0.000 0.000; C 2.765 1.633 -1.504; C 2.851 0.116 -1.610; C 3.968 -0.435 -0.738; N 1.575 -0.475 -1.265; C 0.765 -1.032 -2.162; N 1.182 -1.596 -3.343; C 0.423 -1.468 -4.557; C 2.403 -2.348 -3.436; N -0.504 -0.971 -1.763; C -1.511 -1.925 -2.178; C -2.740 -1.224 -2.734; C -1.875 -2.835 -1.012; H 3.726 2.099 -1.735; H 2.014 2.022 -2.194; H 2.466 1.924 -0.496; H 3.082 -0.121 -2.654; H 4.928 0.012 -1.004; H 3.772 -0.219 0.312; H 4.052 -1.519 -0.840; H 1.055 -1.047 -5.347; H 0.037 -2.431 -4.912; H -0.414 -0.793 -4.398; H 2.196 -3.343 -3.848; H 3.144 -1.865 -4.084; H 2.834 -2.474 -2.446; H -1.094 -2.562 -2.965; H -3.495 -1.948 -3.048; H -3.183 -0.577 -1.977; H -2.485 -0.598 -3.592; H -2.654 -3.547 -1.296; H -0.999 -3.392 -0.675; H -2.231 -2.242 -0.168; C 2.013 -0.816 2.803; C 1.559 0.638 2.810; C 2.726 1.580 2.559; N 0.509 0.831 1.832; C -0.765 1.032 2.162; N -1.183 1.596 3.343; C -0.469 2.679 3.963; C -2.358 1.136 4.031; N -1.580 0.614 1.197; C -2.899 1.170 0.979; C -3.954 0.077 0.914; C -2.902 2.016 -0.287; H 1.183 -1.475 3.063; H 2.825 -0.978 3.517; H 2.357 -1.099 1.807; H 1.159 0.846 3.807; H 3.514 1.433 3.300; H 3.151 1.403 1.571; H 2.409 2.624 2.597; H -1.149 3.521 4.134; H 0.330 3.015 3.307; H -0.036 2.396 4.930; H -2.103 0.867 5.063; H -2.751 0.251 3.537; H -3.146 1.897 4.068; H -3.146 1.835 1.813; H -3.976 -0.510 1.835; H -4.947 0.501 0.752; H -3.740 -0.609 0.094; H -2.592 1.415 -1.143; H -2.197 2.844 -0.194; H -3.897 2.425 -0.485"}}, {"species": "Ru(guan)", "name": "(N,N'-diisopropyl-2-dimethylamidoguanidinato)ruthenium", "formula": "C9H20N3Ru", "spin": "doublet", "⟨S²⟩_in_ωB97M-V": 0.755, "spins_tried": ["doublet", "quartet", "sextet"], "electronic_energies_of_other_low_spins_over_this_one_kJ_per_mol": {"quartet": {"ωB97M-V": 0.6, "PBE0-D3(BJ)": -3.1, "r²SCAN-D4": -2.3, "ωB97M(2)": 9.8}}, "starts_relaxed": {"by the learned potential": 78, "by DFT, until clearly higher": 5}, "in_PBE0-D3(BJ)": {"bonds_to_the_centre": [{"ligand": "guan", "count": 1, "binds": "by 2 of its 2 possible donor atoms", "distances_Å": {"Ru–N": [1.998, 2.0]}, "sum_of_those_bonds'_orders": 1.39, "ligand's_intrinsic_charge_e": -0.16}], "angles_degrees": {"N–Ru–N": [66]}, "centre's_charge_e": {"intrinsic": 0.16, "Bader": 0.37}, "centre's_intrinsic_spin_population": 0.98, "dipole_moment_D": 2.44, "highest_filled_level_eV": -3.89, "orbital_gap_eV": 2.98, "zero_point_energy_kJ_per_mol": 759.0, "entropy_at_298_K_J_per_mol_K": 551, "strongest_harmonic_infrared_bands_[cm⁻¹,km/mol]": [[1475, 128], [1483, 262], [1604, 423], [3007, 141], [3116, 115]], "atoms_Å": "Ru 0.000 0.000 0.000; C -3.281 -0.033 -1.789; C -3.127 -0.207 -0.284; C -3.054 -1.674 0.094; N -1.935 0.457 0.204; C -1.703 1.765 0.106; N -2.655 2.744 0.167; C -2.499 3.989 -0.532; C -3.825 2.600 0.991; N -0.396 1.959 -0.063; C 0.347 3.097 0.443; C 0.211 3.222 1.955; C 1.800 2.943 0.036; H -3.367 1.023 -2.054; H -4.171 -0.551 -2.154; H -2.402 -0.438 -2.296; H -4.014 0.216 0.202; H -2.194 -2.140 -0.396; H -2.937 -1.792 1.172; H -3.954 -2.204 -0.222; H -3.448 4.259 -1.007; H -2.207 4.814 0.130; H -1.749 3.880 -1.313; H -3.965 3.506 1.589; H -4.737 2.439 0.403; H -3.691 1.763 1.673; H -0.027 4.020 -0.014; H 0.793 4.066 2.331; H 0.568 2.306 2.432; H -0.831 3.369 2.245; H 1.890 2.844 -1.047; H 2.221 2.046 0.499; H 2.388 3.804 0.359"}}, {"species": "guan", "name": "the neutral radical of the N,N'-diisopropyl-2-dimethylamidoguanidinato ligand", "formula": "C9H20N3", "smiles": "CC(C)[N]C(=NC(C)C)N(C)C", "spin": "doublet", "⟨S²⟩_in_ωB97M-V": 0.786}], "notes_on_the_results": {"doubts": ["The methods disagree on the spin of Ru(guan): the quartet is lower in PBE0-D3(BJ) and r²SCAN-D4. Every value is for the doublet."]}, "run_times": ["search over shapes, conformers and spins, with the learned potential OrbMol-v2, 3 runs (32 to 65 atoms): 256 to 2,577 s each on 4 vCPUs (AMD EPYC).", "PBE0-D3(BJ) relaxations and vibrations, in the DFT code (65 atoms): 10,767 s on 32 vCPUs (AMD EPYC).", "single points in four functionals, with PBE0's charges and bond orders, in the DFT code, 2 runs (65 atoms): 1,420 to 2,335 s each on 32 vCPUs (AMD EPYC).", "PBE0-D3(BJ) relaxations and vibrations, in the DFT code, 2 runs (32 to 33 atoms): 231 to 2,912 s each on 16 vCPUs (AMD EPYC).", "single points in four functionals, with PBE0's charges and bond orders, in the DFT code, 3 runs (32 to 33 atoms): 90 to 904 s each on 16 vCPUs (AMD EPYC).", "PBE0 single points without and with spin–orbit coupling, in the DFT code (65 atoms): 696 s on 32 vCPUs (AMD EPYC).", "PBE0 single points without and with spin–orbit coupling, in the DFT code (33 atoms): 385 s on 16 vCPUs (AMD EPYC).", "PBE0 single points without and with spin–orbit coupling, in the DFT code (32 atoms): 229 s on 8 vCPUs (AMD EPYC).", "PBE0-D3(BJ) single points of the two unrelaxed fragments, in the DFT code (33 atoms): 72 s on 16 vCPUs (AMD EPYC)."]}